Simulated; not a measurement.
{"formula": "La8PtSe4S3", "space_group": "R-3m", "property": "optical response and colour of a metal", "method": {"name": "r²SCAN+rVV10", "program": "dft", "known_error": "In our tests on 21 metals, its reflectance near 633 nm missed the measured one by 4 percentage points in the median, but by 19 to 28 in copper, TiN and AuAl₂, and in an earlier test by 38 in VN."}, "notes": ["The spectrum is that of independent particles, without local fields or spin–orbit coupling. The free electrons' damping isn't calculated, but taken as 0.1 eV. The transitions between bands are smeared by 0.1 eV, and their lifetimes, which would smooth peaks and dips, are left out.", "A reflectance is a flat surface's at normal incidence, and the colour is that of its mirror reflection in daylight. They and ε are means over polarisations. The film is free-standing and has that mean ε, and the sunlight is AM1.5G. The sphere is far smaller than the wavelength, and a value for a range is a mean over photon energy. The dip is the lowest clear local minimum from 390 to 750 nm, and its place is only rough.", "r²SCAN+rVV10 misplaces the f levels of La, so the transitions from or to them are unreliable.", "The lowest plasmon is taken as the first energy at which ε₁ rises through zero with an ε₂ under 2, or under 5 if that zero is sharp. The strongest peak of energy loss can lie far higher. Over 8 eV ε₁ often grazes zero, so the plasmon can be many eV wide, and another zero could have counted. Its energy hasn't been tested against measurement."], "values": {"unscreened_plasma_energy_of_free_electrons_eV": 2.45, "least_unscreened_plasma_energy_over_polarisations_eV": 2.4, "polarisation_of_plasmon_and_onset": "none, as they are those of the mean ε", "lowest_plasmon_eV": 11.53, "interband_onset_eV": null, "reflectance_percent": {"450 nm": 17, "550 nm": 17, "633 nm": 41, "650 nm": 44}, "permittivity_at_633_nm": {"ε1": -1.9, "ε2": 3.9}, "dip_in_reflectance": {"wavelength_nm": 500, "reflectance_percent": 15}, "interband_ε2": {"0.5 eV": 50, "0.75 eV": 36, "1 eV": 33, "1.25 eV": 13, "1.5 eV": 7.4, "2 eV": 3.5, "3 eV": 3.7, "5 eV": 7.0}, "plasmonic_quality_−ε1/ε2_at_633_nm": 0.48, "colour_CIELAB": {"L*": 54, "a*": 23, "b*": 10, "C*": 25}, "sunlight_absorbed_by_an_opaque_piece_percent": 53, "daylight_through_a_10_nm_film_percent": 73, "width_of_hyperbolic_range_eV": 0.0, "absorption_of_a_small_sphere_in_water_um2_per_um3": {"400 to 700 nm": 24, "700 to 1350 nm": 13}, "mean_interband_ε2_from_800_to_2500_nm": 26}, "structure": {"cell": {"a": 8.463, "c": 20.982}, "sites": [["La", "6c", 0, 0, 0.255], ["La", "18h", 0.167, 0.833, 0.5876], ["Pt", "3a", 0, 0, 0], ["Se", "3b", 0, 0, 0.5], ["Se", "9d", 0.5, 0, 0.5], ["S", "9e", 0.5, 0, 0]], "relaxed_in": "r²SCAN+rVV10", "starting_structure": "a calculated one from the Alexandria database"}, "ground_state": {"method": "r²SCAN+rVV10", "program": "dft", "energy_above_hull_meV_per_atom": 10, "magnetic_order": "none"}, "notes_on_the_results": {"notes": ["The free electrons' plasma energy is 2.45 eV (2.4 across c and 2.6 along c). The mean ε₁ first rises through zero at 2.15 eV, but with an ε₂ of 2.9 that is too damped to count as a plasmon. With such a loss a zero counts only if its width is under a fifth of its energy, and this one's width is 0.57 eV. The lowest zero that is sharp, or has little loss, is the plasmon at 11.53 eV.", "Up to 8 eV, the mean ε₂ of the transitions between bands has a local peak of 8.3 at 6.4 eV. It is already over 1 at 0.3 eV, the lowest energy that is looked at, so no onset is given. A clear window, in which it stays under 1 just above the plasmon, is looked for only where the plasmon lies under 5 eV.", "Between 0.5 and 5 eV, a small sphere of it in water absorbs with its most prominent peak at 1.96 eV, where its cross-section for each volume is 46 μm² per μm³ and ε is −1.9 + 3.7i. The sphere's plasmon needs ε₁ near −3.5 and a small ε₂.", "From 6.79 eV to 6.96 eV, ε₁ is negative for one polarisation and positive for another. But to count as hyperbolic it has to be larger in size than ε₂ in both, and no such range is 0.05 eV wide. Within that stretch it comes nearest at 6.89 eV, where ε is −0.13 + 7.0i across c and 0.16 + 7.4i along c."]}, "run_times": {"this_property": ["r²SCAN+rVV10 single point with independent-particle optics (16 atoms, 5×5×5 k-mesh, 315 bands, k·p interpolation between the k-points): 70 s on 16 vCPUs (AMD EPYC)."]}}